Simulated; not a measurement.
{"formula": "SrCu3Zr4O12", "space_group": "Im-3", "property": "relaxed structure and formation energy", "method": {"name": "r²SCAN", "program": "dft", "known_error": "On oxides and halides in our tests, it missed measured formation enthalpies by 0.07 eV per atom and volumes by 1% on average. Its competing phases and elements may have used any of our builds. Put on one zero, their energies agreed within 0.13 meV per atom in nine of ten, but about one magnetic run in fifty ended in another state."}, "notes": ["A learned potential took the relaxation's first steps, and DFT finished it. No distortion of lower symmetry was looked for, except any that an order of spins or orbitals brings, so the crystal may be unstable against one.", "The hull is built from a list of measured and predicted phases of these elements, in the same method. Most of those were relaxed by a learned potential and then loosely by DFT, which in a few left the potential's cell as it was.", "In our tests the cohesive energies of 22 transition metals missed by 0.4 eV per atom on average, and a compound carries its elements' errors in proportion.", "The formation energy is relative to fcc Sr (ferromagnetic in r²SCAN, unlike the real metal; the moments lower that metal by about 8 meV per Sr atom), fcc Cu, ω-Zr (lower in r²SCAN than its usual form) and O₂ molecules.", "Our list of phases has no other structure of this formula, so none was compared.", "Its gap is called direct or indirect in the zone of the magnetic cell, which is twice as large as the crystal's primitive cell and folds its bands.", "r²SCAN can choose the wrong magnetic order, or give one to a crystal that really has none."], "caution": "Some of these results are doubtful; see the notes after them.", "structure": {"cell": {"a": 7.802}, "sites": [["Sr", "2a", 0, 0, 0], ["Cu", "6b", 0, 0.5, 0.5], ["Zr", "8c", 0.25, 0.25, 0.25], ["O", "24g", 0, 0.1686, 0.3098]], "relaxed_in": "r²SCAN", "before_relaxation": {"source": "a calculated one from the Alexandria database", "space_group": "Im-3", "cell": {"a": 7.893}, "sites": [["Sr", "2a", 0, 0, 0], ["Cu", "6b", 0, 0.5, 0.5], ["Zr", "8c", 0.25, 0.25, 0.25], ["O", "24g", 0, 0.168, 0.3091]]}}, "values": {"formation_energy_eV_per_atom": -2.748, "energy_above_hull_meV_per_atom": 69, "cohesive_energy_eV_per_atom": 6.26, "band_gap_eV": 1.55, "gap_is_direct": false, "least_direct_gap_eV": 1.61, "density_g_per_cm3": 5.84, "volume_Å3_per_atom": 11.87, "magnetic_order": "antiferromagnetic", "kind_of_order_is_decided_in_this_method": true, "net_moment_μB_per_formula_unit": 0.0, "dimensions_of_bonding": 3, "is_polar": false, "nearest_neighbours_Å": {"Cu–O": 1.98, "Zr–O": 2.1, "Sr–O": 2.75}, "neighbours": {"Sr": "12 O at 2.75 Å [SrO₁₂ icosahedron]", "Cu": "4 O at 1.98 Å [CuO₄ square, angles 83 to 97°]", "Zr": "6 O at 2.10 Å [ZrO₆ octahedron]", "O": "1 Cu at 1.98 Å, 2 Zr at 2.10 Å and 1 Sr at 2.75 Å"}, "shortest_distances_of_other_pairs_Å": {"Sr–Zr": 3.38, "Cu–Zr": 3.38, "Sr–Cu": 3.9, "Cu–Cu": 3.9, "Zr–Zr": 3.9}, "lowest_mixture_of_other_formulas": [{"formula": "Sr2Zr7O16", "space_group": "R-3", "share_of_atoms": 0.625, "formation_energy_eV_per_atom": -3.688, "structure_is_from": "the Materials Project"}, {"formula": "CuO", "space_group": "C2/c", "share_of_atoms": 0.3, "formation_energy_eV_per_atom": -0.771, "structure_is_from": "the Materials Project"}, {"formula": "ZrO2", "space_group": "P2_1/c", "share_of_atoms": 0.075, "formation_energy_eV_per_atom": -3.742, "structure_is_from": "the Materials Project"}], "energy_above_that_mixture_meV_per_atom": 69}, "notes_on_the_results": {"notes": ["Through its 12 O, Sr shares faces with 8 Zr, and edges with 6 Cu. Through its 4 O, Cu shares edges with 2 Sr, and corners with 8 Zr. Through its 6 O, Zr shares faces with 2 Sr, and corners with 6 Cu and 6 Zr (Zr–O–Zr 136°).", "Without a U, the gap in r²SCAN of a compound with moments on an open d shell can be several times too narrow."]}, "run_times": {"relaxation_and_ground_state": ["The learned potential PET-MAD, first guess at the structure, which DFT may not use (20 atoms): 14 s on 4 vCPUs (AMD EPYC).", "r²SCAN single point, 6 runs: from 8 s (20 atoms, 32 k-points, light settings) to 37 s (40 atoms, 16 k-points, spin-polarised, light settings) on 4 vCPUs (AMD EPYC), summing to 1.8 min.", "r²SCAN single point, 2 runs (spin-polarised): 9 s (20 atoms, 6×6×6 k-mesh) and 19 s (40 atoms, 108 k-points) on 16 vCPUs (AMD EPYC).", "r²SCAN relaxation (20 atoms, 32 k-points, spin-polarised, 4 steps): 21 s on 4 vCPUs (AMD EPYC).", "r²SCAN single point with band energies, 2 runs (40 atoms, 108 k-points, spin-polarised): 39 s (bands at 24 k-points) and 45 s (bands at 34 k-points) on 16 vCPUs (AMD EPYC).", "Together these used 39 vCPU-minutes."]}}